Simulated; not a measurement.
{"formula": "Cu2CdSiTe2S2", "space_group": "Fmm2", "property": "point defect", "of": {"defect": "N on Te's site"}, "method": {"name": "DD-RSH-CAM supercell at one k-point, with the atoms held where r²SCAN left them after a search in PBEsol, and corrected for its size", "program": "VASP 6.6.1, with our DFT code for the band gap and the permittivities, and pydefect 0.10.1 for the correction", "known_error": "Four deep acceptors' levels were 0.4 to 1.2 eV deeper than measured."}, "notes": ["Charges from +1 to −1 were calculated, in a supercell of 48 atoms whose images lie 10.7 Å apart. There, at one mean-value k-point, away from Γ, VASP relaxed eight defect structures with PBEsol, and then, with r²SCAN, the best at each charge that the defect held. A relaxation stops, often at its first step in the second functional, once it is predicted to gain under 4 meV more in the first or 8 meV in the second, and that gain is counted. One that runs out of steps may have up to 50 meV left. The size correction (after Kumagai and Oba) uses a static permittivity of 10.9 to 12.3 by axis.", "Only the nearest neighbours are listed, so longer bonds may be left out.", "The remaining notes are on the crystal's structure and ground state.", "r²SCAN puts Cu's and Ag's filled d levels too high, so such a compound's gap is typically 0.6 to 1.1 eV too narrow, and can close."], "caution": "Some of these results are doubtful; see the notes after them.", "structure": {"cell": {"a": 8.194, "b": 8.265, "c": 11.006}, "sites": [["Cu", "8b", 0.25, 0.25, 0], ["Cd", "4a", 0, 0, 0.2079], ["Si", "4a", 0, 0, 0.7114], ["Te", "8c", 0, 0.231, 0.859], ["S", "8d", 0.2143, 0, 0.5947]], "relaxed_in": "r²SCAN", "starting_structure": "a calculated one from the Open Quantum Materials Database"}, "values": {"host_band_gap_eV": 1.32, "stable_charges": [0, -1], "transition_levels": [{"charges": "0/-1", "above_valence_band_eV": 0.51, "below_conduction_band_eV": 0.81}]}, "ground_state": {"method": "r²SCAN", "program": "our DFT code", "energy_above_hull_meV_per_atom": 77, "magnetic_order": "none"}, "notes_on_the_results": {"notes": ["VASP then ran DD-RSH-CAM on two of the defect's structures and on the perfect cell, with the atoms held. Those are the states that were stable in r²SCAN or might become so, and the hybrid hasn't tested any other charge. The valence-band top is the perfect cell's highest level, moved by r²SCAN's step from its k-point to the true top, and the gap of 1.3 eV is DD-RSH-CAM's by our DFT code. These values leave out spin–orbit coupling, which narrows the ground state's gap by 0.02 eV. DD-RSH-CAM's share of exact exchange falls from 100% at short range to 11% at long range, which is the inverse of the crystal's electronic permittivity, and is half way between at 0.4 Å. In our tests DD-RSH-CAM gives Cu₂O its measured gap, but makes those of CuCl, CuBr and CuI 0.5 to 0.8 eV too wide.", "As the Fermi level rises through the gap, the defect's charge goes from 0 to −1. (0/−1) lies 0.51 eV above the valence-band top and 0.81 eV below the conduction-band bottom. No positive state was found to be stable in the gap.", "Counting from the valence-band top, the study from r²SCAN's energies, in HSE06's gap of 1.2 eV, has (0/−1) at 0.14 eV. That puts (0/−1) 1.03 eV below HSE06's conduction-band bottom.", "At a charge of −1, it has 1 Si at 1.69 Å, 2 Cu at 1.96 Å and 1 Cd at 2.26 Å, where Te had 1 Si at 2.51 Å, 2 Cu at 2.57 Å and 1 Cd at 2.78 Å, and lies 0.4 Å off the site, and 2 Cu atoms have moved 1.1 to 1.2 Å towards the defect's site. At a charge of 0, with one unpaired electron and 59% of the atoms' spin on one Cu, it has 1 Si at 1.70 Å, 2 Cu at 1.94 Å and 1 Cd at 2.28 Å, where Te had 1 Si at 2.51 Å, 2 Cu at 2.57 Å and 1 Cd at 2.78 Å, and lies 0.5 Å off the site, and 2 Cu atoms have moved 1.2 Å towards the defect's site.", "At a charge of −1, DD-RSH-CAM leaves a force of 0.9 eV/Å, net of any in the perfect cell, on an atom, so that state might gain up to some tenths of an eV by relaxing."]}, "run_times": {"this_property": ["Our DFT code, r²SCAN DFPT permittivity and Born charges with their ground state (8 atoms, 200 k-points, further k-points of its own for the field's response): 69 s on 16 vCPUs (AMD EPYC).", "Our DFT code, RPA@r²SCAN dielectric matrix at one q-point with its ground state (8 atoms, 4 k-points, 777 empty bands, 150 eV screening cutoff): 35 s on 16 vCPUs (Intel Xeon).", "Our DFT code, DD-RSH-CAM single point (8 atoms, 75 k-points): 74 s on 16 vCPUs (Intel Xeon).", "Our DFT code, DD-RSH-CAM's screened stand-in single point with band energies (8 atoms, 75 k-points, bands at 1 k-point): 41 s on 16 vCPUs (AMD EPYC).", "Our DFT code, r²SCAN single point (8 atoms, 4×4×4 k-mesh): 12 s on 4 vCPUs (AMD EPYC).", "Our DFT code, HSE06 single point with band energies (8 atoms, 75 k-points, bands at 1 k-point): 56 s on 16 vCPUs (AMD EPYC).", "Our DFT code, r²SCAN single point with band energies (8 atoms, 5×5×5 k-mesh, bands at 4 k-points): 17 s on 4 vCPUs (AMD EPYC).", "Our DFT code, r²SCAN DFPT Γ-point phonons, permittivity and Born charges with their ground state (8 atoms, 200 k-points, further k-points of its own for the field's response): 84 s on 16 vCPUs (AMD EPYC).", "pydefect, finite-size charge corrections, 8 runs: 2 s each on 4 vCPUs (AMD EPYC), summing to 16 s.", "Its runs, timed or not, include those on the perfect crystal, and the semilocal search for the defect's structures."]}}